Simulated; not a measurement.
{"title": "The binding of F–N pairs in Ru", "host": {"structure": "hexagonal close-packed", "space_group": "P6_3/mmc (194)", "sites_in_the_supercell": 96, "its_shortest_side_Å": 10.8}, "method": "Plane-wave PAW DFT in VASP 6.6.1, at 0 K and with no zero-point energy, in one periodic supercell of the ideal crystal. The learned potential PET-MAD proposed starts, and r²SCAN relaxed them. PBEsol and RPBE are single points on those structures, scaled to each one's own volume, and might themselves prefer others. All three share r²SCAN's corrections for a denser k-mesh and for elastic images. Relaxations were at a fixed lattice, at 420 eV on a 3×3×2 shifted mesh. The pairs' began shaken, and any symmetry that they nearly ended with was then made exact. The guests' values are from final single points at 500 eV, on a 4×4×4 shifted mesh, with Gaussian smearing of 0.2 eV extrapolated to none. The denser mesh is 6×6×6 shifted, with r²SCAN's density held, so VASP warns of its stress and forces, which aren't used. The ratios of the host's axes are r²SCAN's in our DFT code, another code. The potential relaxed 40 placings of the pair, and r²SCAN 4 of those: the nearest few, and the potential's lowest. So a lower form, or a bound one further apart, can have been missed. Sites are compared without the correction for images, with a replaced atom going to the bulk. No run with a guest had spin.", "definitions": "A binding energy is the total energy of the two lone guests' cells, less that of the pair's cell and the perfect one, so it's positive where they attract. It's corrected for each cell's elastic energy with its periodic images, by point dipoles in an anisotropic continuum, from r²SCAN's stresses and stiffness in all three methods. Each guest is on the site that r²SCAN found lowest for it alone, of those listed as tried, and may shift in a pair. Only the lowest place of each sort is given, and another, such as a second kind of void, can lie within 0.03 eV. The host lacks only the atoms that the guests replace. No further vacancy, antisite or third guest takes part, and nothing precipitates, though any of those may lie far lower. Spins are collinear, with no spin–orbit coupling. A relaxation volume is that by which the free crystal would swell, and a moment is that in the atom's own sphere. A guest's neighbours are the host's atoms up to 0.35 Å beyond its nearest. A lone guest's offset of under 0.1 Å from its site may only be left from a shaken start.", "lab_check": "Pairs of a substitutional and an interstitial guest missed our mark against measurements. For O with Ti, V and Ta in Nb, r²SCAN binds too weakly by 0.19, 0.14 and 0.24 eV (27, 25 and 80%), so its mean error is 37% of their mean binding, where the mark was 30%. The signs and the order are right. Those measurements (Lauf and Altstetter, Acta Metall. 27, 1979) rest on a model of trapping in alloys of a few per cent. No other host, and no interstitial but O, was checked.", "known_errors": "The cell's size is probably the largest error. Going from 108 to 256 atoms moved r²SCAN's binding energy of the closest pair by 0.004 eV (2%) for Al–Al in Cu and 0.005 (10%) for Cu–Cu in Al, but by 0.08 (48%) for Ti–O in Al, whose greatest fell by 0.06 (60%). So one of under about 0.1 eV may be the cell's, even where the methods agree. Relaxing at the coarser settings can leave 0.02 eV, which is 20% of a weak binding of 0.1 eV. In five cases, denser meshes moved r²SCAN's by up to 0.024 eV (at most 14% of a case's largest), and the other two methods', with the shared correction, by up to 0.04 (at most 42%). In two, a higher cutoff with harder datasets moved them by up to 0.008 eV (5%). Those tests moved a lone guest's relaxation volume by up to 1.3 Å³ (20%). A harder search with the same potential, from another seed, found no lower pair in 6 of 6 cases. All these tests were in Al or Cu, but for one of the self-consistent mesh in Mo. Halving the smearing moves a binding energy by 0.005 eV on average (5% of a weak one), and by up to 0.025. No second code has repeated these values.", "host's_volume_per_atom_Å³": {"r²SCAN": 13.56, "PBEsol": 13.33, "RPBE": 13.97}, "lone_guests_in_r²SCAN": {"F": {"site": "off-centre in a vacancy of Ru", "other_sites_tried_eV_above_it": {"between the sites": 1.45}, "neighbours_Å": "3 Ru at 2.15", "off_its_site_Å": 0.73, "Bader_charge": -0.68, "relaxation_volume_Å³": 0.2, "principal_elastic_dipoles_eV": [-1.3, 1.2, 1.2]}, "N": {"site": "between the sites", "other_sites_tried_eV_above_it": {"off-centre in a vacancy of Ru": 1.57}, "neighbours_Å": "6 Ru at 2.01", "Bader_charge": -1.09, "relaxation_volume_Å³": 8.1, "principal_elastic_dipoles_eV": [17.0, 17.0, 17.0]}}, "pairs": [{"distance_Å": 2.42, "binding_energy_eV": {"r²SCAN": 1.313, "PBEsol": 1.302, "RPBE": 1.21}, "of_which_the_corrections_eV": {"for_images": -0.009, "to_the_densest_mesh": -0.029}, "r²SCAN": {"shared_neighbours": 0, "change_in_relaxation_volume_Å³": -1.6, "host's_largest_move_Å": 0.12, "F": {"neighbours_Å": "1 Ru at 2.09, 2 Ru at 2.16", "off_its_site_Å": 0.77, "Bader_charge": -0.67}, "N": {"neighbours_Å": "2 Ru at 1.98, 2 Ru at 1.99, 1 Ru at 2.00", "Bader_charge": -0.99}}}, {"distance_Å": 2.47, "binding_energy_eV": {"r²SCAN": 1.183, "PBEsol": 1.197, "RPBE": 1.119}, "of_which_the_corrections_eV": {"for_images": -0.015, "to_the_densest_mesh": -0.038}, "r²SCAN": {"shared_neighbours": 0, "change_in_relaxation_volume_Å³": -2.3, "host's_largest_move_Å": 0.1, "F": {"neighbours_Å": "1 Ru at 2.15, 2 Ru at 2.27", "off_its_site_Å": 0.66, "Bader_charge": -0.69}, "N": {"neighbours_Å": "4 Ru at 1.98, 1 Ru at 2.02", "Bader_charge": -0.99}}}, {"distance_Å": 3.54, "binding_energy_eV": {"r²SCAN": 0.39, "PBEsol": 0.384, "RPBE": 0.357}, "of_which_the_corrections_eV": {"for_images": 0.002, "to_the_densest_mesh": -0.026}, "r²SCAN": {"shared_neighbours": 0, "change_in_relaxation_volume_Å³": -0.5, "host's_largest_move_Å": 0.17, "F": {"neighbours_Å": "2 Ru at 2.16, 1 Ru at 2.18", "off_its_site_Å": 0.71, "Bader_charge": -0.68}, "N": {"neighbours_Å": "1 Ru at 1.97, 2 Ru at 1.99, 2 Ru at 2.03, 1 Ru at 2.05", "Bader_charge": -1.1}}}, {"distance_Å": 4.24, "binding_energy_eV": {"r²SCAN": 0.332, "PBEsol": 0.304, "RPBE": 0.279}, "of_which_the_corrections_eV": {"for_images": -0.012, "to_the_densest_mesh": -0.049}, "r²SCAN": {"shared_neighbours": 1, "change_in_relaxation_volume_Å³": -2.3, "host's_largest_move_Å": 0.66, "F": {"neighbours_Å": "2 Ru at 2.38, 1 Ru at 2.39, 2 Ru at 2.44", "off_its_site_Å": 0.48, "Bader_charge": -0.72}, "N": {"neighbours_Å": "1 Ru at 1.86, 2 Ru at 2.02, 2 Ru at 2.06", "Bader_charge": -1.01}}}], "greatest_binding_energy_of_these_eV": {"r²SCAN": 1.313, "PBEsol": 1.302, "RPBE": 1.21}, "the_methods'_agreement": {"the_closest_form": "attracts in r²SCAN, PBEsol and RPBE", "each_method's_lowest_form": "attracts in r²SCAN, PBEsol and RPBE", "methods_that_prefer_another_form_than_r²SCAN's_by_over_0.02_eV": "none"}, "pairing_constant": {"about": "The number of pairs over the product of the lone guests' numbers, all three counted per host atom, in a dilute solution at equilibrium. It's summed over the listed forms that bind, each by its number of orientations, and has no vibrational or magnetic entropy, so it's good only to an order of magnitude at best. It's less sure where a lone guest rattles on its site, as F does in Cu, whose 24 orientations could as well count as one. The guests may not move fast enough to reach it.", "log10_at_100_°C": {"r²SCAN": 18.2, "PBEsol": 18.1, "RPBE": 16.8}, "log10_at_400_°C": {"r²SCAN": 10.4, "PBEsol": 10.3, "RPBE": 9.6}}, "atoms_near_r²SCAN's_lowest_pair_Å": "F 0.00 0.00 0.00; N 0.00 -1.61 1.80; Ru 1.43 -0.80 2.91; Ru -1.43 -0.80 2.91; Ru 1.46 -2.47 0.75; Ru -1.46 -2.47 0.75; Ru 0.00 -3.28 2.90; Ru 0.00 1.56 -1.39; Ru 1.41 -0.88 -1.38; Ru -1.41 -0.88 -1.38; Ru -1.37 2.31 0.78; Ru 1.37 2.31 0.78; Ru 2.78 -0.06 0.76; Ru -2.78 -0.06 0.76; Ru 0.00 1.50 2.91; Ru 0.00 -4.80 0.74; Ru 2.71 1.49 -1.36; Ru -2.71 1.49 -1.36; Ru 2.75 -3.23 2.93; Ru -2.75 -3.23 2.93", "doubts": ["Some of these results are doubtful; see the notes after them."], "notes_on_the_results": {"doubts": ["Alone, F is in effect an interstitial bound to a vacancy, so part of a binding may be to the vacancy.", "r²SCAN's binding energy is still +0.33 eV in the farthest form, so further shells, and the guests' periodic images, may matter too."]}, "run_times": ["a reference's energy against its size, by r²SCAN in VASP (2 atoms): 155 s on 32 vCPUs (AMD EPYC).", "a reference's energy against its size, by PBEsol in VASP (2 atoms): 89 s on 32 vCPUs (AMD EPYC).", "a reference's energy against its size, by RPBE in VASP (2 atoms): 108 s on 32 vCPUs (AMD EPYC).", "a relaxation by r²SCAN at the quick settings, in VASP, 16 runs (96 to 97 atoms): 1,445 to 33,849 s each on 32 vCPUs (AMD EPYC, Intel Xeon).", "the strained host, for its stiffness, by r²SCAN in VASP, 6 runs (2 atoms): 556 to 1,048 s each on 32 vCPUs (AMD EPYC).", "tests of the perfect cell for a distortion and a moment, by r²SCAN in VASP (96 atoms): 9,716 s on 32 vCPUs (AMD EPYC).", "a single point by r²SCAN at the final settings, and on a denser mesh with its density held, in VASP, 10 runs (96 to 97 atoms): 3,997 to 15,575 s each on 32 vCPUs (AMD EPYC, Intel Xeon).", "a search with the learned potential PET-MAD, 9 runs: 22 to 160 s each on 8 vCPUs (AMD EPYC, Intel Xeon).", "a single point by PBEsol at the final settings, in VASP, 7 runs (96 to 97 atoms): 826 to 3,362 s each on 32 vCPUs (AMD EPYC, Intel Xeon).", "a single point by RPBE at the final settings, in VASP, 7 runs (96 to 97 atoms): 623 to 3,749 s each on 32 vCPUs (AMD EPYC, Intel Xeon)."]}